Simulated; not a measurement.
{"formula": "LaSn3Se6", "space_group": "P2_1/m", "property": "electric field gradients and quadrupole couplings", "method": {"name": "r²SCAN+rVV10", "program": "dft", "known_error": "In our tests on 74 crystals, 83 quadrupole couplings of various elements lay typically 10% from the measured ones, and within 25% four times in five, though small ones can be far off."}, "notes": ["The gradients are for atoms at rest. Vzz is the tensor's principal value of largest size. A coupling is the size of eQVzz/h, for the isotope's tabulated quadrupole moment Q (Stone, IAEA, INDC(NDS)-0833, 2021). A site's number counts its element's sites in the structure's order.", "Spin–orbit coupling is left out, which can move the gradients at and beside Sn. In our tests it moved some heavy elements' by next to nothing, and Bi's in Bi₂Se₃ by over half."], "structure": {"cell": {"a": 12.012, "b": 4.096, "c": 12.327, "beta": 117.2}, "sites": [["La", "2e", 0.2218, 0.25, 0.0698], ["Sn", "2e", 0.3675, 0.25, 0.4946], ["Sn", "2e", 0.6326, 0.25, 0.1635], ["Sn", "2e", 0.9414, 0.25, 0.7111], ["Se", "2e", 0.1284, 0.25, 0.4608], ["Se", "2e", 0.2106, 0.25, 0.7925], ["Se", "2e", 0.5556, 0.25, 0.331], ["Se", "2e", 0.5822, 0.25, 0.9326], ["Se", "2e", 0.7302, 0.25, 0.7305], ["Se", "2e", 0.9744, 0.25, 0.0984]], "relaxed_in": "r²SCAN+rVV10", "starting_structure": "a calculated one from the Alexandria database"}, "values": {"sites": {"La": {"Vzz_1e21_V_per_m2": 3.42, "asymmetry": 0.26, "Vzz_axis": "at 59° to its shortest bond (to Se)", "isotope": "139La", "quadrupole_coupling_size_MHz": 17.0, "highest_NQR_line_MHz": 3.62}, "Sn1": {"Vzz_1e21_V_per_m2": -12.3, "asymmetry": 0.1}, "Sn2": {"Vzz_1e21_V_per_m2": -11.8, "asymmetry": 0.65}, "Sn3": {"Vzz_1e21_V_per_m2": -2.61, "asymmetry": 0.75}, "Se1": {"Vzz_1e21_V_per_m2": -7.73, "asymmetry": 0.06}, "Se2": {"Vzz_1e21_V_per_m2": -28.7, "asymmetry": 0.02}, "Se3": {"Vzz_1e21_V_per_m2": 26.9, "asymmetry": 0.38}, "Se4": {"Vzz_1e21_V_per_m2": 19.6, "asymmetry": 0.19}, "Se5": {"Vzz_1e21_V_per_m2": 15.4, "asymmetry": 0.52}, "Se6": {"Vzz_1e21_V_per_m2": -11.6, "asymmetry": 0.15}}}, "ground_state": {"method": "r²SCAN+rVV10", "program": "dft", "energy_above_hull_meV_per_atom": 73, "magnetic_order": "none"}, "notes_on_the_results": {"notes": ["At Sn1, Sn2, Sn3, Se1, Se2, Se3, Se4, Se5 and Se6, a coarser mesh of k-points may change the gradient by up to a quarter, or by 0.04 × 10²¹ V/m² where it is small."]}, "run_times": {"this_property": ["r²SCAN+rVV10 single point with electric field gradients, 2 runs (20 atoms): 43 s (160 k-points) and 49 s (330 k-points) on 16 vCPUs (AMD EPYC)."]}}